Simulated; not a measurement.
{"formula": "Co8Pt", "space_group": "I4/mmm", "property": "relaxed structure and formation energy", "method": {"name": "r²SCAN", "program": "dft", "known_error": "On magnetic metals in our tests, it missed measured formation enthalpies by 0.08 eV per atom and volumes by 2% on average. Its competing phases and elements may have used one too. Put on one zero, their energies agreed within 0.13 meV per atom in nine of ten, but about one magnetic run in fifty ended in another state."}, "notes": ["A learned potential took the relaxation's first steps, and DFT finished it. No distortion of lower symmetry was looked for, except any that an order of spins or orbitals brings, so the crystal may be unstable against one.", "The values with spin–orbit coupling rest on a further run, with no atom moved and the spins started along c. All the others leave it out.", "The hull is built from a list of measured and predicted phases of these elements, in the same method. Most of those were relaxed by a learned potential and then loosely by DFT, which in a few left the potential's cell as it was.", "In our tests the cohesive energies of 22 transition metals missed by 0.4 eV per atom on average, and a compound carries its elements' errors in proportion.", "The states at the Fermi level are averaged over about 0.1 eV.", "A label such as Co1 counts that element's sites, in the structure's order.", "The formation energy is relative to ferromagnetic fcc Co (lower in r²SCAN than its usual form) and fcc Pt.", "Our list of phases has no other structure of this formula, so none was compared.", "r²SCAN puts the magnetic metals Cr, Fe and Co too low in energy beside many of their compounds, so one that has been made can seem unstable, most of all where that element is among its competing phases. In our tests, the formation energies of CoSb, Co₂P, Zr₂Co, HfCo₂, FeGe, FeSi and Cr₃Si lay about 0.1 to 0.2 eV per atom above measured ones, but those of Pt's alloys with Cr or Fe (CrPt₃, FePt, FePt₃ and Fe₃Pt) lay about as far below.", "r²SCAN can give a metal moments that are too large, or that the real one lacks, and can choose the wrong order."], "values": {"formation_energy_eV_per_atom": -0.018, "energy_above_hull_meV_per_atom": 35, "cohesive_energy_eV_per_atom": 4.85, "band_gap_eV": 0.0, "states_at_fermi_level_per_eV_per_atom": 0.71, "unenhanced_sommerfeld_coefficient_mJ_per_K2_per_mol_of_atoms": 1.68, "density_g_per_cm3": 10.74, "volume_Å3_per_atom": 11.45, "magnetic_order": "ferromagnetic", "kind_of_order_is_decided_in_this_method": true, "net_moment_μB_per_formula_unit": 15.51, "formation_energy_with_spin_orbit_eV_per_atom": -0.016, "band_gap_with_spin_orbit_eV": 0.0, "states_at_fermi_level_with_spin_orbit_per_eV_per_atom": 0.73, "dimensions_of_bonding": 3, "is_polar": false, "nearest_neighbours_Å": {"Co–Co": 2.44, "Co–Pt": 2.57}, "neighbours": {"Co1": "10 Co at 2.44 to 2.62 Å and 2 Pt at 2.57 Å [cuboctahedron]", "Co2": "11 Co at 2.47 to 2.54 Å and 1 Pt at 2.57 Å [cuboctahedron]", "Pt": "12 Co at 2.57 Å [cuboctahedron]"}, "shortest_distances_of_other_pairs_Å": {"Pt–Pt": 3.56}, "lowest_mixture_of_other_formulas": [{"formula": "Co", "share_of_atoms": 0.556}, {"formula": "Co3Pt", "space_group": "P6_3/mmc", "share_of_atoms": 0.444, "formation_energy_eV_per_atom": -0.117, "structure_is_from": "the Materials Project"}], "energy_above_that_mixture_meV_per_atom": 35}, "structure": {"cell": {"a": 7.613, "c": 3.556}, "sites": [["Co", "8h", 0.3279, 0.3279, 0], ["Co", "8i", 0.3381, 0, 0], ["Pt", "2a", 0, 0, 0]], "relaxed_in": "r²SCAN", "before_relaxation": {"source": "a calculated one from the Alexandria database", "space_group": "I4/mmm", "cell": {"a": 7.609, "c": 3.586}, "sites": [["Co", "8h", 0.3261, 0.3261, 0], ["Co", "8i", 0.3397, 0, 0], ["Pt", "2a", 0, 0, 0]]}}, "notes_on_the_results": {"notes": ["The relaxed crystal is itself among the listed phases, one from Alexandria."]}, "run_times": {"relaxation_and_ground_state": ["The learned potential PET-OMat, first guess at the structure, which DFT may not use (9 atoms): 9 s on 4 vCPUs (Intel Xeon).", "r²SCAN single point, 17 runs: from 5 s (9 atoms, 81 k-points, spin-polarised) to 2.1 min (36 atoms, 96 k-points, spin-polarised, light settings) on 4 vCPUs, summing to 11 min.", "r²SCAN relaxation, 2 runs (spin-polarised): 23 s (9 atoms, 375 k-points, 5 steps) and 2.8 min (36 atoms, 96 k-points, 6 steps) on 4 vCPUs (Intel Xeon 6975P-C).", "r²SCAN relaxation, 2 runs (18 atoms, spin-polarised): 21 s (180 k-points, 5 steps) and 55 s (192 k-points, 11 steps) on 16 vCPUs (Intel Xeon).", "r²SCAN single point (9 atoms, 320 k-points, spin-polarised, light settings): 39 s on 4 vCPUs (Intel Xeon 6975P-C).", "r²SCAN relaxation (9 atoms, 375 k-points, spin-polarised, 2 steps): 3.5 min on 4 vCPUs (Intel Xeon Platinum 8259CL).", "r²SCAN single point with band energies (9 atoms, 1,029 k-points, bands at 229 k-points, spin-polarised): 67 s on 4 vCPUs (Intel Xeon 6975P-C).", "r²SCAN single point with density of states (9 atoms, 192 k-points, 1,536-point k-mesh for the density of states, spin-polarised): 37 s on 4 vCPUs (AMD EPYC).", "r²SCAN+SOC single point with density of states (9 atoms, 192 k-points, 1,536-point k-mesh for the density of states): 3.8 min on 4 vCPUs (AMD EPYC).", "Together these used 1.9 vCPU-hours."]}}